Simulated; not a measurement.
{"formula": "NaCd2ZnF8", "space_group": "Cmmm", "property": "magnetic ground state among collinear orders", "method": {"name": "r²SCAN", "program": "dft", "known_error": "On insulators without a U in our tests, it told rightly whether a magnet has a net moment or is an antiferromagnet in 124 of 135, missed measured ordered moments by 0.4 μB on average, and gave an order to 9 of 22 that really have none. Its competing phases and elements may have used any of our builds. Put on one zero, their energies agreed within 0.13 meV per atom in nine of ten, but about one magnetic run in fifty ended in another state."}, "notes": ["The moments are spins alone, and a site's is that within a sphere whose radius is about 0.4 of its atom's shortest bond.", "A label such as F3 counts that element's sites, in the structure's order.", "By the formula's charges, its anions' p bands have holes, which r²SCAN tends to spread too far. A real crystal would probably trap those, on single anions or between two, and so have a wider gap."], "caution": "Some of these results are doubtful; see the notes after them.", "structure": {"cell": {"a": 6.96, "b": 7.072, "c": 6.774}, "sites": [["Na", "2a", 0, 0, 0], ["Cd", "4l", 0, 0.5, 0.2533], ["Zn", "2d", 0, 0, 0.5], ["F", "4i", 0, 0.3082, 0], ["F", "4j", 0, 0.2925, 0.5], ["F", "8o", 0.1846, 0, 0.2916]], "relaxed_in": "r²SCAN", "starting_structure": "a calculated one from the Alexandria database"}, "values": {"magnetic_order": "antiferromagnetic", "kind_of_order_is_decided_in_this_method": true, "net_moment_μB_per_formula_unit": 0.0, "site_moments_μB": {"Zn": [0.22, -0.22], "F3": [0.12, -0.12]}, "list_of_orders": [{"order": "parallel spins", "energy_meV_per_magnetic_atom": 0}, {"order": "spins opposed in none of the Zn–Zn pairs at 4.94 Å and all at 6.80 Å", "energy_meV_per_magnetic_atom": 2.1}, {"order": "the ground state's order (spins opposed in half of the Zn–Zn pairs at 4.94 Å and all at 6.80 Å)", "energy_meV_per_magnetic_atom": 11.8}, {"order": "spins opposed in 1/4 of the Zn–Zn pairs at 4.94 Å and none at 6.80 Å", "energy_meV_per_magnetic_atom": 15.0}, {"order": "spins opposed in all of the Zn–Zn pairs at 4.94 Å and none at 6.80 Å", "energy_meV_per_magnetic_atom": 22}]}, "ground_state": {"method": "r²SCAN", "program": "dft", "energy_above_hull_meV_per_atom": 46}, "notes_on_the_results": {"notes": ["By their coarse meshes of k-points, the list's energies can be several meV off.", "Spins are opposed in half of the Zn–Zn pairs at 4.96 Å and in all at 6.77 Å. The spins form alternating (111) layers, 4.0 Å apart.", "This is the lowest state found from eight collinear starts. The list's distances and energies, per Zn, are from rougher runs with fewer k-points, on the structure relaxed from parallel spins. With the two compared states relaxed and with the full k-points, this state lies 10.6 meV per Zn below parallel spins. The list leaves out further states, from +17.0 up."]}}